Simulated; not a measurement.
{"material": "amorphous In₅₀Zn₅₀ oxide", "nominal_atomic_percent": {"In": 22.22, "O": 55.56, "Zn": 22.22}, "how_its_cells_were_made": "The learned potential PET-MAD-S 1.6 cooled 6 melts of about 99 atoms (starting temperature 2900 to 3400 K) at 63 to 75 K/ps, with its pressure corrected to DFT's, to 45% of their starting temperature, and then to 300 K in a few ps. VASP, in r²SCAN+rVV10 without spin, then relaxed each glass's atoms and volume at 0 K. Springs kept the hot anions from pairing. So fast a quench leaves more disorder than a real glass has, and the composition may really crystallise or unmix.", "cell": "Number 3 of 6. One cell's values scatter about the glass's.", "atoms_in_the_cell": {"In": 22, "O": 55, "Zn": 22}, "structure": {"method": "A learned potential's quench, last relaxed in r²SCAN+rVV10 by our DFT code.", "cubic_cell_side_angstrom": 10.847, "positions_angstrom": {"In": [[0.08, 8.63, 9.73], [0.62, 1.07, 2.03], [7.71, 10.06, 7.73], [10.06, 2.33, 4.52], [7.89, 8.23, 10.52], [5.48, 8.94, 2.37], [8.63, 10.58, 1.84], [3.17, 6.75, 3.58], [7.79, 5.2, 10.12], [7.81, 4.6, 4.88], [10.79, 4.79, 9.62], [4.29, 0.84, 8.35], [5.33, 6.02, 8.15], [4.66, 9.43, 6.03], [4.72, 3.8, 5.89], [3.05, 6.61, 0.32], [6.73, 1.43, 5.36], [3.65, 0.81, 3.53], [10.29, 4.43, 1.95], [8.47, 6.89, 7.37], [2.4, 6.64, 7.06], [1.82, 1.67, 6.42]], "O": [[1.96, 1.18, 0.44], [10.83, 0.83, 6.04], [9.88, 0.97, 0.69], [4.57, 7.07, 1.79], [8.14, 1.17, 8.65], [4.64, 8.2, 4.21], [10.43, 6.66, 10.51], [3.3, 2.32, 5.12], [4.37, 7.48, 6.77], [8.79, 3.62, 3.23], [4.22, 10.49, 1.77], [0.74, 3.43, 5.63], [9.5, 8.94, 0.79], [3.45, 2.57, 2.38], [8.76, 3.71, 0.34], [5.55, 2.11, 7.04], [7.51, 9.02, 2.93], [1.92, 6.15, 2.01], [0.47, 10.52, 8.94], [8.95, 8.67, 8.65], [7.03, 1.07, 1.79], [6.19, 9.37, 0.16], [0.71, 3.89, 0.43], [7.02, 6.93, 9.0], [3.44, 10.14, 9.51], [6.01, 4.05, 1.42], [2.54, 2.09, 8.36], [1.2, 5.1, 8.02], [6.35, 5.33, 6.32], [5.31, 0.03, 4.6], [8.52, 2.79, 5.93], [4.13, 7.1, 9.53], [1.71, 0.05, 3.55], [6.2, 4.25, 9.19], [10.11, 6.37, 2.76], [3.33, 4.44, 10.52], [6.15, 3.18, 4.37], [3.07, 10.68, 6.71], [10.54, 2.66, 8.79], [7.28, 8.2, 6.21], [9.1, 5.13, 8.39], [3.74, 4.87, 7.36], [10.05, 8.66, 4.61], [9.43, 5.82, 5.75], [5.65, 9.99, 7.91], [1.7, 8.47, 0.44], [1.73, 6.74, 5.08], [3.81, 4.84, 4.15], [0.65, 2.98, 3.0], [8.08, 0.0, 5.87], [5.34, 1.72, 9.99], [7.01, 6.2, 3.7], [1.26, 8.01, 8.04], [7.61, 6.55, 0.9], [9.82, 0.53, 3.4]], "Zn": [[8.23, 9.21, 4.8], [1.0, 1.37, 9.6], [5.95, 6.99, 5.23], [6.1, 5.91, 1.97], [10.57, 4.58, 6.78], [2.7, 10.17, 0.46], [2.69, 3.97, 8.71], [0.34, 7.34, 1.41], [10.72, 6.89, 4.63], [2.17, 3.64, 4.07], [9.23, 2.03, 10.15], [5.65, 0.48, 0.57], [2.42, 3.13, 0.87], [5.04, 3.54, 10.65], [0.19, 10.25, 4.64], [4.89, 3.67, 2.94], [7.59, 2.89, 1.82], [6.72, 2.48, 8.58], [4.9, 8.86, 9.5], [8.4, 7.25, 2.66], [9.58, 1.67, 7.34], [2.02, 9.75, 8.05]]}}, "density": {"method": "The volume that VASP's r²SCAN+rVV10 gave after the learned potential's quench.", "known_error": "It was 4% from the measured density (root mean square) in 45 oxide glasses and dense films.", "g_per_cm3": 6.3}, "thermal_conductivity": {"method": "Calculated by the harmonic theory of Allen and Feldman, in r²SCAN+rVV10 without spin, by our plane-wave PAW DFT code. That relaxed the cell's atoms again at its volume, to 0.003 eV/Å, and found its force constants by perturbation theory, at 500 eV and Γ. They were interpolated to 4×4×4 wavevectors, with the long-ranged forces of the Born charges. A mode's diffusivity sums its couplings to the others by the heat flux, and we gave that sum's delta function a Gaussian's standard deviation of 0.97 meV, which is four spacings of the lower half of the modes. The modes have Bose–Einstein statistics, and the structure is frozen at every temperature. Anharmonicity, the long free paths of sound waves, any electrons' heat and a film's interfaces are left out.", "known_error": "It usually reads low, and it failed its check on films. For about 55 bulk oxide glasses at room temperature, it gave a median 0.8 of the measured value, and 0.65 to 1.1 for eight in ten. About a quarter of those were measured as diffusivities, which we multiplied by our own heat capacities. For 19 oxide and nitride films the median was 0.8 too, but that range was 0.5 to 1.6, and it predicted the changes between one laboratory's films no better than assuming none. In–Zn and In–Ga–Zn oxides read 0.45 to 0.75, and no oxide of Hf or Zr could be checked. Other temperatures are nearly unchecked, and the cold values can be much lower still, as Si₃N₄'s was at 100 K.", "cautions": ["Some of these results are doubtful; see the notes after them."], "at_300_k_w_per_m_k": 0.791, "along_x_y_and_z_at_300_k_w_per_m_k": [0.808, 0.779, 0.787], "by_temperature_w_per_m_k": {"100 K": 0.479, "150 K": 0.609, "200 K": 0.695, "250 K": 0.752, "300 K": 0.791, "400 K": 0.838, "500 K": 0.862, "600 K": 0.876}, "notes_on_the_results": {"cautions": ["In this cell, the Bragg reflections are near or over our limit for a glass, so there may be some crystalline order."]}}, "dielectric_response": {"method": "Perturbation theory in r²SCAN+rVV10 by our DFT code, on a shifted 2×2×2 mesh, with the ions' part from the harmonic modes at Γ. One soft mode can dominate that part in a cell.", "known_error": "These weren't themselves checked against measurements. In 356 oxide cells both constants were a median 2% above those of a method in VASP, whose static constant erred by about 25% against measured oxides. That one was 1.6 to 1.8 times too high for five of nine films with much La or Zr, and only 0.4 to 0.6 of the four highest measured constants, those of Nb₂O₅, SrTa₂O₆, LaLuO₃ and a bismuth borate.", "electronic_dielectric_constant": 4.51, "static_dielectric_constant": 14.1, "mean_born_charges_e": {"In": 3.18, "O": -2.12, "Zn": 2.13}}, "run_times": ["r²SCAN+rVV10 relaxation, perturbation theory with a field and Allen–Feldman sums in our DFT code (99 atoms): 798 s on 16 vCPUs (AMD EPYC)."]}